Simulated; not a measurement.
{"formula": "HfNbRu2", "space_group": "P4/mmm", "property": "magnetic ground state among collinear orders", "method": {"name": "r²SCAN", "program": "dft", "known_error": "On metals with no moment on V to Ni or in an f shell in our tests, it told rightly whether a magnet has a net moment or is an antiferromagnet in 4 of 7, gave moments to 7 of 18 that have no magnetic order, and made weak magnets' moments several times too large. Its competing phases and elements may have used any of our builds. Put on one zero, their energies agreed within 0.13 meV per atom in nine of ten, but about one magnetic run in fifty ended in another state."}, "notes": ["The moments are spins alone, and a site's is that within a sphere whose radius is about 0.4 of its atom's shortest bond.", "The values with spin–orbit coupling rest on a further run, with no atom moved and the spins started along c. All the others leave it out.", "The polarisation is averaged over about 0.1 eV."], "caution": "Some of these results are doubtful; see the notes after them.", "values": {"magnetic_order": "ferromagnetic", "kind_of_order_is_decided_in_this_method": false, "net_moment_μB_per_formula_unit": 0.27, "magnetisation_T": 0.049, "site_moments_μB": {"Ru": 0.16}, "spin_polarisation_at_fermi_level_percent": 35, "with_spin_orbit": {"sizes_of_spin_moments_μB": {"Ru": 0.15}, "net_spin_moment_μB_per_formula_unit": 0.26}, "without_it_on_the_same_k_points": {"sizes_of_spin_moments_μB": {"Ru": 0.16}, "net_spin_moment_μB_per_formula_unit": 0.26}, "list_of_orders": [{"order": "parallel spins", "energy_meV_per_magnetic_atom": 0}, {"order": "no moments", "energy_meV_per_magnetic_atom": 0.9}]}, "structure": {"cell": {"a": 4.535, "c": 3.167}, "sites": [["Hf", "1a", 0, 0, 0], ["Nb", "1c", 0.5, 0.5, 0], ["Ru", "2e", 0, 0.5, 0.5]], "relaxed_in": "r²SCAN", "starting_structure": "a calculated one from the Alexandria database"}, "ground_state": {"method": "r²SCAN", "program": "dft", "energy_above_hull_meV_per_atom": 66}, "notes_on_the_results": {"notes": ["By their coarse meshes of k-points, the list's energies can be several meV off.", "The magnetic order is undecided, since the lowest states are too close to rank with confidence. The values are for one of them. DFT often gives a metal weak moments that the real one lacks, so this one's may not be real.", "This is the lowest state found from seven collinear starts. The list's distances and energies, per Ru, are from rougher runs with fewer k-points, on the structure relaxed from parallel spins. With the two compared states relaxed and with the full k-points, the best other state lies 0.5 meV per Ru higher."]}}